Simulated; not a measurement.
{"formula": "ZnGa2Se4", "space_group": "I-4", "property": "an insulator's gap by GW with its levels iterated, and r²SCAN's screening held", "method": {"name": "evGW₀, starting from the crystal as relaxed in r²SCAN", "program": "VASP 6.6.1; our DFT code", "as_run": ["evGW₀, by VASP on top of our DFT code's G₀W₀, on the structure that r²SCAN relaxed in our DFT code, without spin–orbit coupling or phonons. The levels in G are iterated, while the orbitals and the screening stay r²SCAN's."], "by_quantity": ["band gap, least direct gap: evGW₀"], "in_general": "The quasiparticle levels are put back into the Green's function until they reproduce themselves, while the orbitals and the screening stay r²SCAN's. That suits s and p semiconductors, and fails where r²SCAN's bands are poor. Spin–orbit coupling and phonons are left out. On nine simple solids it missed measured gaps, with phonons' effect removed, by 0.1 eV on average and 0.4 at worst. Our DFT code calculates the first step and VASP the further cycles. Our own scripts extrapolate the first step in plane waves and k-points, add the cycles' change, and interpolate onto denser bands."}, "notes": ["evGW₀, by VASP on top of our DFT code's G₀W₀, on the structure that r²SCAN relaxed in our DFT code, without spin–orbit coupling or phonons. The levels in G are iterated, while the orbitals and the screening stay r²SCAN's."], "structure": {"cell": {"a": 5.569, "c": 10.929}, "sites": [["Zn", "2a", 0, 0, 0], ["Ga", "2b", 0, 0, 0.5], ["Ga", "2c", 0, 0.5, 0.25], ["Se", "8g", 0.2362, 0.257, 0.6322]], "relaxed_in": "r²SCAN", "starting_structure": "a calculated one from the Materials Project"}, "values": {"band_gap_by_evGW₀_in_eV": 3.04, "least_direct_gap_by_evGW₀_in_eV": 3.04}, "notes_on_the_results": {"notes": ["Band gap by evGW₀: 3.04 eV, direct, at Γ.", "Between the two edge states r²SCAN gives a gap of 2.04 eV, one step of GW from it gives 2.90 and evGW₀ gives 3.04.", "One step keeps only the share Z of the correction, 0.77 at the top and 0.80 at the bottom, and iterating the levels restores part of the rest.", "Convergence: the first step is our DFT code's, extrapolated in its k-mesh and basis, with a remainder that is fitted to higher cutoffs in small cells. What the cycles add to it is VASP's, on 16 k-points with the screening cut off at 100 eV. The numerical error is about ±0.09 eV, its largest part from the first step's extrapolations."], "on_the_method": {"caveats": ["The numerical error is about ±0.09 eV, its largest part from the first step's extrapolations."], "uncertainty_of_the_calculation": {"band gap": "0.09 eV"}}}, "run_times": {"this_calculation": ["Our DFT code, G₀W₀@r²SCAN quasiparticle energies with their ground state, 5 runs (7 atoms): from 5 s (4 k-points, 436 bands, 100 eV screening cutoff) to 21 s (32 k-points, 436 bands, 100 eV screening cutoff) on 4 vCPUs, summing to 72 s.", "Our DFT code, G₀W₀@r²SCAN quasiparticle energies with their ground state (7 atoms, 4 k-points, 1,676 bands, 260 eV screening cutoff): 13 s on 16 vCPUs (AMD EPYC).", "Our DFT code, r²SCAN single point with band energies (7 atoms, 4×4×4 k-mesh, bands at 4 k-points): 4 s on 4 vCPUs (AMD EPYC)."]}}